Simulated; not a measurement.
{"formula": "Cs2NaInBr4", "space_group": "P2/m", "property": "spin–orbit splittings at the band edges", "method": {"name": "r²SCAN with spin–orbit coupling", "program": "dft", "known_error": "In our tests on 11 semiconductors with no atom heavier than tellurium, r²SCAN's split-off energies were typically 5% under the measured ones (in Carrier and Wei, arXiv:cond-mat/0403409), while its gaps are usually too narrow, and its spin splittings have had only one test against measurement (Sakano et al., arXiv:1205.3005)."}, "notes": ["The bands, and so the gap, were made self-consistent with spin–orbit coupling, with no atom moved.", "The crystal has an inversion, which with time reversal keeps every level twofold, so no band's spins are split.", "Coordinates of k are in the reciprocal axes of the conventional cell.", "The remaining notes are on the crystal's structure and ground state.", "The gap of a halide in r²SCAN+rVV10 is typically 25 to 35% too narrow, by our tests."], "values": {"r²SCAN_gap_without_the_coupling_eV": 2.99, "r²SCAN_gap_with_the_coupling_eV": 2.97, "valence_top_at": "zone-boundary point k = (0, 0.5, 0.5)", "conduction_bottom_at": "zone-boundary point k = (0, 0, 0.5)", "valence_spin_splitting_meV": 0, "valence_spin_splitting_coefficient_α_eV_Å": 0, "conduction_spin_splitting_meV": 0, "conduction_spin_splitting_coefficient_α_eV_Å": 0}, "structure": {"cell": {"a": 8.284, "b": 4.707, "c": 8.266, "beta": 108.73}, "sites": [["Cs", "1a", 0, 0, 0], ["Cs", "1e", 0.5, 0.5, 0], ["Na", "1f", 0, 0.5, 0.5], ["In", "1g", 0.5, 0, 0.5], ["Br", "2m", 0.2221, 0, 0.7065], ["Br", "2n", 0.2445, 0.5, 0.2888]], "relaxed_in": "r²SCAN+rVV10", "starting_structure": "a calculated one from the Alexandria database"}, "ground_state": {"method": "r²SCAN+rVV10", "program": "dft", "energy_above_hull_meV_per_atom": 86, "magnetic_order": "none"}, "notes_on_the_results": {"notes": ["Without the coupling, neither edge is a threefold level that lies clear of the other bands, so no split-off energy is given."]}, "run_times": {"this_property": ["r²SCAN single point, 2 runs (8 atoms): 9 s (32 k-points) and 9 s (120 k-points) on 4 vCPUs.", "r²SCAN single point with band energies (8 atoms, 32 k-points, bands at 90 k-points): 8 s on 16 vCPUs (Intel Xeon).", "r²SCAN single point with band energies (8 atoms, 32 k-points, bands at 51 k-points): 26 s on 4 vCPUs (Intel Xeon).", "r²SCAN+SOC single point with band energies (8 atoms, 32 k-points, with a search for the band edges over many further k-points): 11 s on 16 vCPUs (Intel Xeon).", "Together these used 8.0 vCPU-minutes."]}}